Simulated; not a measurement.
{"formula": "SrRuGa4", "space_group": "Pmma", "property": "Bader charges", "method": {"name": "r²SCAN, with Bader's analysis of the density", "program": "our DFT code", "known_error": "In our tests on over 100 crystals, our DFT code's and VASP's mean charges of an element differed by 0.01 e in the median, and by about 0.3 e at most, in perchlorates, where our DFT code's match a calculation with all the electrons."}, "notes": ["Sites are numbered by element in the order of the structure's list, and are given only where an element's atoms differ by 0.05 e or more.", "A Bader charge is not an oxidation state: in a salt it's usually smaller, and in an alloy it also counts how the atoms share the space.", "Our own script averages the atoms' charges, and gives any maximum of the density on a bond between two like atoms of a non-metal or metalloid to those atoms.", "Electrons between the atoms, as in an electride, count as an atom's unless the density has a maximum there."], "structure": {"cell": {"a": 7.756, "b": 4.142, "c": 7.337}, "sites": [["Sr", "2e", 0.25, 0, 0.3783], ["Ru", "2e", 0.25, 0, 0.8142], ["Ga", "2a", 0, 0, 0], ["Ga", "2f", 0.25, 0.5, 0.0485], ["Ga", "4j", 0.0729, 0.5, 0.7056]], "relaxed_in": "r²SCAN", "starting_structure": "a calculated one from the Alexandria database"}, "values": {"mean_charges_e": {"Sr": 1.34, "Ru": -1.01, "Ga": -0.08}, "charges_of_unlike_sites_e": {"Ga1": 0.19, "Ga2": -0.13, "Ga3": -0.2}, "mean_basin_volumes_Å3": {"Sr": 19.0, "Ru": 20.6, "Ga": 19.6}}, "ground_state": {"method": "r²SCAN", "program": "our DFT code", "energy_above_hull_meV_per_atom": 99, "magnetic_order": "none"}, "run_times": {"this_property": ["Our DFT code, r²SCAN single point with Bader charges (12 atoms, 360 k-points): 82 s on 4 vCPUs (Intel Xeon)."]}}